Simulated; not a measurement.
{"series": "Core levels of the products of the adsorption of fluorinating gases on α-cristobalite SiO₂(101) with 4.9 Si–CH₃ per nm²", "what_changes": "the gas", "about": "These values are gathered from the members' own records, and the series may have further members that aren't given here. A pair of members is compared in the methods that have both. The methods disagree on it if two put it in opposite orders, each by more than any stated margin, and it's otherwise too close to tell if one is within that margin. Signs are counted likewise. A percentage is null where the mean size is within the margin. Agreement between methods doesn't show that they're right.", "quantities": [{"quantity": "F 1s binding energy from the clean face's vacuum level, in eV", "methods_and_checks": ["Plane-wave PAW DFT in VASP 6.6.1, as the difference of total energies with and without a core hole, corrected on a surface for the hole's periodic images. Each functional takes the same structure, which r²SCAN+rVV10 in our DFT code relaxed, mostly from a learned potential's proposal. Each element's binding energies are tied to one measured line, so the functionals' agreement on their size shows little, and it's their changes between members that test them. The runs have a frozen core, and on our test molecules r²SCAN's 2p shifts of Al, Si, P and S were on average 6 to 7% larger than all-electron PySCF's, by up to 0.6 eV, and some metals' were off by as large a share or more. A small shift whose initial- and final-state parts nearly cancel can be off by a larger one. A member with unlike atoms of an element gives the sort that its note names. Unless the quantity names an element, that atom can be of another element from one member to the next, as the one that binds comes first. Outside metals each face has its own zero, its vacuum level, so a change of binding energy between faces includes that of their potentials, and spectra wouldn't show it as it stands. Members can differ in their site and coverage, and their own records have the known errors."], "members": [{"member": "F2", "note": "1s of F, bonded to Si of the surface; its sort is unchecked against measurements", "r²SCAN": 691.68, "HSE06": 691.6, "PBEsol": 691.58}, {"member": "NF3", "note": "1s of F, bonded to Si of the surface; its sort is unchecked against measurements", "r²SCAN": 691.6, "HSE06": 691.51, "PBEsol": 691.49}, {"member": "ClF3", "note": "1s of F, bonded to Si of the surface; its sort is unchecked against measurements", "r²SCAN": 691.83, "HSE06": 691.75, "PBEsol": 691.74}, {"member": "XeF2", "note": "1s of F, bonded to Si of the surface; its sort is unchecked against measurements", "r²SCAN": 691.7, "HSE06": 691.62, "PBEsol": 691.58}], "agreement": {"margin": 0.1, "all methods": {"on_each_member's_sign": {"agree": 4, "disagree": 0}, "on_each_pair's_order": {"agree": 3, "disagree": 0, "too_close_to_tell": 3}}, "HSE06 against r²SCAN": {"on_each_member's_sign": {"agree": 4, "disagree": 0}, "on_each_pair's_order": {"agree": 3, "disagree": 0, "too_close_to_tell": 3}, "mean_difference": -0.0825, "mean_absolute_difference_as_percent_of_the_mean_size": 0.0, "mean_absolute_difference_in_changes_between_members_as_percent_of_their_mean_size": 4.2}, "PBEsol against r²SCAN": {"on_each_member's_sign": {"agree": 4, "disagree": 0}, "on_each_pair's_order": {"agree": 3, "disagree": 0, "too_close_to_tell": 3}, "mean_difference": -0.105, "mean_absolute_difference_as_percent_of_the_mean_size": 0.0, "mean_absolute_difference_in_changes_between_members_as_percent_of_their_mean_size": 14.1}}}, {"quantity": "shift of the named atom's line from the free molecule's, in eV", "methods_and_checks": ["Plane-wave PAW DFT in VASP 6.6.1, as the difference of total energies with and without a core hole, corrected on a surface for the hole's periodic images. Each functional takes the same structure, which r²SCAN+rVV10 in our DFT code relaxed, mostly from a learned potential's proposal. Each element's binding energies are tied to one measured line, so the functionals' agreement on their size shows little, and it's their changes between members that test them. The runs have a frozen core, and on our test molecules r²SCAN's 2p shifts of Al, Si, P and S were on average 6 to 7% larger than all-electron PySCF's, by up to 0.6 eV, and some metals' were off by as large a share or more. A small shift whose initial- and final-state parts nearly cancel can be off by a larger one. A member with unlike atoms of an element gives the sort that its note names. Unless the quantity names an element, that atom can be of another element from one member to the next, as the one that binds comes first. Outside metals each face has its own zero, its vacuum level, so a change of binding energy between faces includes that of their potentials, and spectra wouldn't show it as it stands. Members can differ in their site and coverage, and their own records have the known errors."], "members": [{"member": "F2", "note": "1s of F, bonded to Si of the surface; counted from free F2's F bonded to F; its sort is unchecked against measurements", "r²SCAN": -5.06, "HSE06": -5.13, "PBEsol": -5.27}, {"member": "NF3", "note": "1s of F, bonded to Si of the surface; counted from free NF3's F bonded to N; its sort is unchecked against measurements", "r²SCAN": -3.2, "HSE06": -3.34, "PBEsol": -3.28}, {"member": "ClF3", "note": "1s of F, bonded to Si of the surface; counted from free ClF3's F bonded to Cl (the mean of 3 such atoms, at 693.16 eV in r²SCAN, which lie from 692.35 to 694.77); its sort is unchecked against measurements", "r²SCAN": -1.33, "HSE06": -1.36, "PBEsol": -1.43}, {"member": "XeF2", "note": "3d5/2 of Xe in FXe, bonded to F, and to C of the surface; counted from free XeF2's Xe bonded to 2 F; its sort is unchecked against measurements", "r²SCAN": -2.86, "HSE06": -2.96, "PBEsol": -2.78}], "agreement": {"margin": 0.1, "all methods": {"on_each_member's_sign": {"agree": 4, "disagree": 0}, "on_each_pair's_order": {"agree": 6, "disagree": 0}}, "HSE06 against r²SCAN": {"on_each_member's_sign": {"agree": 4, "disagree": 0}, "on_each_pair's_order": {"agree": 6, "disagree": 0}, "mean_difference": -0.085, "mean_absolute_difference_as_percent_of_the_mean_size": 2.7, "mean_absolute_difference_in_changes_between_members_as_percent_of_their_mean_size": 3.1}, "PBEsol against r²SCAN": {"on_each_member's_sign": {"agree": 4, "disagree": 0}, "on_each_pair's_order": {"agree": 6, "disagree": 0}, "mean_difference": -0.0775, "mean_absolute_difference_as_percent_of_the_mean_size": 3.8, "mean_absolute_difference_in_changes_between_members_as_percent_of_their_mean_size": 7.7}}}, {"quantity": "shift from the substrate's own line, of a surface atom that the species has changed, in eV", "methods_and_checks": ["Plane-wave PAW DFT in VASP 6.6.1, as the difference of total energies with and without a core hole, corrected on a surface for the hole's periodic images. Each functional takes the same structure, which r²SCAN+rVV10 in our DFT code relaxed, mostly from a learned potential's proposal. Each element's binding energies are tied to one measured line, so the functionals' agreement on their size shows little, and it's their changes between members that test them. The runs have a frozen core, and on our test molecules r²SCAN's 2p shifts of Al, Si, P and S were on average 6 to 7% larger than all-electron PySCF's, by up to 0.6 eV, and some metals' were off by as large a share or more. A small shift whose initial- and final-state parts nearly cancel can be off by a larger one. A member with unlike atoms of an element gives the sort that its note names. Unless the quantity names an element, that atom can be of another element from one member to the next, as the one that binds comes first. Outside metals each face has its own zero, its vacuum level, so a change of binding energy between faces includes that of their potentials, and spectra wouldn't show it as it stands. Members can differ in their site and coverage, and their own records have the known errors."], "members": [{"member": "F2", "note": "2p3/2 of surface Si bonded to 3 O, and to F of the species; its sort is unchecked against measurements", "r²SCAN": 0.71, "HSE06": 0.73, "PBEsol": 0.68}, {"member": "NF3", "note": "2p3/2 of surface Si bonded to 3 O, and to F of the species; its sort is unchecked against measurements", "r²SCAN": 0.66, "HSE06": 0.68, "PBEsol": 0.63}, {"member": "ClF3", "note": "2p3/2 of surface Si bonded to 3 O, and to F of the species; its sort is unchecked against measurements", "r²SCAN": 0.78, "HSE06": 0.81, "PBEsol": 0.76}, {"member": "XeF2", "note": "2p3/2 of surface Si bonded to 3 O, and to F of the species; its sort is unchecked against measurements", "r²SCAN": 0.71, "HSE06": 0.74, "PBEsol": 0.67}], "agreement": {"margin": 0.1, "all methods": {"on_each_member's_sign": {"agree": 4, "disagree": 0}, "on_each_pair's_order": {"agree": 1, "disagree": 0, "too_close_to_tell": 5}}, "HSE06 against r²SCAN": {"on_each_member's_sign": {"agree": 4, "disagree": 0}, "on_each_pair's_order": {"agree": 1, "disagree": 0, "too_close_to_tell": 5}, "mean_difference": 0.025, "mean_absolute_difference_as_percent_of_the_mean_size": 3.5, "mean_absolute_difference_in_changes_between_members_as_percent_of_their_mean_size": null}, "PBEsol against r²SCAN": {"on_each_member's_sign": {"agree": 4, "disagree": 0}, "on_each_pair's_order": {"agree": 1, "disagree": 0, "too_close_to_tell": 5}, "mean_difference": -0.03, "mean_absolute_difference_as_percent_of_the_mean_size": 4.2, "mean_absolute_difference_in_changes_between_members_as_percent_of_their_mean_size": null}}}]}